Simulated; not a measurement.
{"formula": "TiTaVO6", "space_group": "P4_2nm", "property": "lattice thermal conductivity", "of": {"temperature_K": 600}, "method": {"name": "the phonons' Boltzmann equation with three-phonon, four-phonon and isotope scattering but none by spins, and wave-like tunnelling between branches, on forces from r²SCAN+U", "program": "The DFT code, phono3py 4.13 and FourPhonon 1.3, with our own scripts for the force constants", "known_error": "In our tests near 300 K, some in PBEsol, crystals that were too anharmonic for this method or had imaginary modes came out at 0.3 to 4 times the measured value."}, "notes": ["Ta and V are ordered here on sites with like surroundings, over which a real sample may mix them at random. The conductivity is the ordered model's. Scattering by disorder is left out, so the disordered alloy's may be several times lower, above all where it mixes unlike masses.", "Wavevectors q are in the reciprocal axes of the conventional cell.", "The values leave out spin–orbit coupling.", "The remaining notes are on the crystal's structure and ground state.", "In our tests on oxides, the gap in r²SCAN with a U missed measured ones by 0.5 eV on average, and was about as often too wide as too narrow.", "r²SCAN+U can choose the wrong magnetic order, or give one to a crystal that really has none."], "caution": "Some of these results are doubtful; see the notes after them.", "structure": {"cell": {"a": 4.651, "c": 9.048}, "sites": [["Ti", "2a", 0, 0, 0], ["Ta", "2a", 0, 0, 0.3377], ["V", "2a", 0, 0, 0.6693], ["O", "4c", 0.1946, 0.1946, 0.1686], ["O", "4c", 0.1976, 0.1976, 0.84], ["O", "4c", 0.2012, 0.2012, 0.4989]], "relaxed_in": "r²SCAN+U (U = 1.4 eV on Ti and 1 eV on V)", "starting_structure": "a calculated one from the Alexandria database"}, "values": {"conductivity_W_per_m_K": null}, "ground_state": {"method": "r²SCAN+U", "program": "dft", "energy_above_hull_meV_per_atom": 4, "magnetic_order": "antiferromagnetic"}, "notes_on_the_results": {"notes": ["The conductivity isn't settled, since at 600 K the calculated widths of its phonons are on average 8.8% of their frequencies, and we trust this perturbation theory only up to 8%. The fitted force constants give no imaginary phonon.", "The solution itself came to 2.78 W/(m K), as a mean over directions. That and the figures below may be far off, and count as no values. In our tests, crystals that were too anharmonic mostly came out at 0.4 to 0.9 times their measured conductivities, but CuI at 4 times. The force constants were fitted to the forces in 40 randomly displaced supercells, with Born charges found by perturbation theory with PBEsol+U, on the crystal as relaxed in that, with a U of 2.4 eV on V.", "By direction, the solution came to 2.62 W/(m K) in the plane of a and b, and 3.09 along c.", "The forces are those of the antiferromagnetic state that was calculated, at 0 K. Its spins or orbitals then have less symmetry than the crystal, so the fit averages the force constants over their domains, and misses the harmonic forces by 1.2%. Heat that the spins carry is left out, and so is their scattering of phonons. That scattering would lower the lattice's part, above all where the spins are disordered. In our test at 300 K, MnF₂, MnO and MnTe, and NiO and Fe₂O₃ with a U, came out at 0.7 to 1.4 times their measured conductivities, but Cr₂O₃ at 3.4 times.", "The heat capacity is 3.52 MJ/(m³ K). In displacements as large as classical thermal motion's, the cubic forces are 21% of the harmonic ones. The strongest bonds set that figure, which says little of a loosely held atom. Over all the modes, most of which carry little heat, the phonons' widths are on average 8.8% of their frequencies. Four-phonon collisions make 22% of the scattering of those that carry the heat.", "Half of the heat is carried by phonons below 84 cm⁻¹, and nine tenths below 288, in a spectrum that reaches 838. Half is carried by free paths of over 6.1 nm, in modes that hold 0.55% of the heat capacity. Half is carried by phonons that are faster than 3.4 km/s, and half by those that live longer than 1.6 ps. These medians follow whichever modes still carry the heat, so more scattering can raise them.", "By frequency, in steps of 50 cm⁻¹ from zero, the shares of the heat are 24, 36, 17, 4, 4, 5, 3 and 2%, with 5% above 400. By branch, counted from the lowest at each wavevector, the first 6 carry 21, 7, 13, 9, 24 and 2%, and the other 48 together 24%.", "These are the 8 modes with the largest shares of the heat on this mesh of 405 wavevectors, each with its number of equivalent wavevectors, its frequency, speed and lifetime, and their joint share: branch 5 at q = (0, 0, 1/5), ×2, 61 cm⁻¹, 8.0 km/s, 10 ps, 7.3%; branch 1 at q = (1/9, 0, 0), ×4, 30 cm⁻¹, 3.7 km/s, 19 ps, 6.3%; branch 5 at q = (1/9, 0, 1/5), ×8, 80 cm⁻¹, 6.9 km/s, 3.2 ps, 6.2%; branch 1 at q = (1/9, 0, 1/5), ×8, 41 cm⁻¹, 3.5 km/s, 11 ps, 5.3%; branch 1 at q = (1/9, 1/9, 0), ×4, 30 cm⁻¹, 2.5 km/s, 25 ps, 3.3%; branch 1 at q = (0, 0, 1/5), ×2, 29 cm⁻¹, 3.6 km/s, 17 ps, 2.3%; branch 2 at q = (0, 0, 1/5), ×2, 29 cm⁻¹, 3.6 km/s, 17 ps, 2.3%; branch 5 at q = (1/9, 1/9, 1/5), ×8, 102 cm⁻¹, 5.8 km/s, 1.7 ps, 2.2%. The modes nearest Γ also stand for the longer waves that the mesh misses, so their shares, and those of the lowest frequencies, depend on the mesh. The four-phonon rates are sampled at random, so the lifetime and share of a mode that is scattered mostly that way can be far off.", "It would be 21% higher without four-phonon scattering, the same with one isotope of each element, and the same by relaxation times, which treat every collision as resisting the flow. Tunnelling between modes gives 41% of it, or 1.2 W/(m K), which is left out of the shares of the heat above. Our own correction for the longest sound waves, which phono3py's mesh samples poorly, gives 9% of the conductivity. In grains of 100 nm, whose walls scatter every phonon, it is 2.50 W/(m K), or 90% as much. That includes 1.2 W/(m K) of tunnelling, which was calculated again with the walls' scattering added to the modes' widths. Of the heat in those grains, tunnelling aside, half is carried below 91 cm⁻¹ and nine tenths below 315, and the lowest three branches carry 37%. With tunnelling, the conductivity within such a grain is 2.42 W/(m K) along a, 2.42 along b and 2.68 along c. Tunnelling isn't calculated again for the mean values without four-phonon scattering and with one isotope of each element, but is held at 1.2 W/(m K).", "By the fitted force constants, the lowest optical mode at Γ is 56 cm⁻¹, moving the atoms mostly perpendicular to c, with 78% of its kinetic energy on Ta and 20% on Ti; and the lowest mode of the waves that double the cell, at Z, is 50 cm⁻¹, moving the atoms mostly perpendicular to c, with 74% of its kinetic energy on Ta and 15% on Ti. A mode can be low because its atoms are heavy, so these shares needn't show which atom is held most loosely.", "At 600 K its phonons are strongly damped. Heat then also shifts their frequencies, which is left out, and can change the value by a third or more.", "A separate calculation of its harmonic spectrum, by frozen waves, found no imaginary mode at its own wavevectors."]}, "run_times": {"this_property": ["Drawing of randomly displaced supercells: 3 s on 4 vCPUs (AMD EPYC).", "r²SCAN+U single point, 44 runs (spin-polarised): from 75 s (144 atoms, 4 k-points) to 7.6 min (180 atoms, 9 k-points) on 16 vCPUs (AMD EPYC), summing to 2.2 h.", "PBEsol+U single point, 2 runs (36 atoms, 24 k-points, spin-polarised): 24 to 29 s each on 4 vCPUs (AMD EPYC).", "PBEsol+U single point (36 atoms, 108 k-points, spin-polarised): 50 s on 16 vCPUs (AMD EPYC).", "PBEsol+U search for the lowest filling of the orbitals (36 atoms, 8 k-points, spin-polarised, light settings): 3.3 min on 4 vCPUs (AMD EPYC).", "PBEsol+U relaxation (36 atoms, 24 k-points, spin-polarised, 7 steps): 21 s on 16 vCPUs (AMD EPYC).", "PBEsol+U single point with band energies, 3 runs (36 atoms, 108 k-points, spin-polarised): from 52 s (bands at 27 k-points) to 67 s (bands at 67 k-points) on 16 vCPUs (AMD EPYC), summing to 3.0 min.", "PBEsol+U DFPT permittivity and Born charges with their ground state (36 atoms, 72 k-points, further k-points of its own for the field's response, spin-polarised): 3.1 min on 16 vCPUs (AMD EPYC).", "phono3py and FourPhonon, phonon Boltzmann transport with three-phonon scattering and randomly sampled four-phonon processes, after a fit of force constants to given forces (18 atoms, 405 three-phonon q-points): 3.2 min on 16 vCPUs (AMD EPYC).", "Together these used 39 vCPU-hours."]}}